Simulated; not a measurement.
{"formula": "Ti3NiPt2GaAl2", "space_group": "Amm2", "property": "orbital make-up of the electronic states", "method": {"name": "r²SCAN, with Löwdin's projections of the states", "program": "our DFT code", "known_error": "In our tests on 61 crystals, our DFT code and VASP agreed within 0.05 eV on a centre and 1 point on a share nine times in ten, but another choice of orbitals often changes a share by 10 to 60% of itself, and typically moves a centre by 0.1 eV, or by 0.3 for an early metal's d and 0.7 for a metal's p."}, "notes": ["Our DFT code projects the states on free atoms' orbitals, made orthogonal by Löwdin's method, and our own script averages over energy, so counts and shares are approximate.", "A shell's centre is the mean energy of the middle 80% of its filled states, over all its element's atoms, and its marks are the means around their 10% and 90% points. Its count includes its share of the bonds, so a formally empty shell has one too.", "Energies are from the Fermi level, and states are counted down to −12 eV, or −17 for Ti 3d, Ga 4s, Ga 4p and Al 3p. A shell may have gaps between its marks, so its centre is a mean and needn't be a level. Weight in a distant band can pull a mark far out, and the centre too.", "Densities of states are of both spins, and are converged to about 5%, except beside narrow peaks and in dips. Those at the Fermi level are averaged over about 0.1 eV, so beside a steep edge they take in its tail.", "The rest of the states lies in shells that aren't named, such as most elements' outer s, or in no orbital, as between the atoms. Most metals' empty p shells aren't projected on, so their neighbours' counts and shares take in part of that weight.", "These states are calculated without spin–orbit coupling, which would split Pt 5d."], "caution": "The crystal's structure or ground state is in some doubt; see the notes after the results.", "structure": {"cell": {"a": 3.058, "b": 12.315, "c": 7.153}, "sites": [["Ti", "2a", 0, 0, 0], ["Ti", "4d", 0, 0.1883, 0.4234], ["Ni", "2a", 0, 0, 0.6128], ["Pt", "4e", 0.5, 0.1693, 0.1129], ["Ga", "2b", 0.5, 0, 0.3463], ["Al", "4e", 0.5, 0.1312, 0.7496]], "relaxed_in": "r²SCAN", "starting_structure": "a calculated one from the Open Quantum Materials Database"}, "values": {"filled_shells": {"Ti 3d": {"electrons_per_atom": 2.8, "centre_eV": -2.29, "lower_mark_eV": -5.5, "upper_mark_eV": -0.4}, "Ni 3d": {"electrons_per_atom": 8.9, "centre_eV": -2.54, "lower_mark_eV": -3.7, "upper_mark_eV": -1.2}, "Pt 5d": {"electrons_per_atom": 8.9, "centre_eV": -4.42, "lower_mark_eV": -5.7, "upper_mark_eV": -2.7}, "Ga 4s": {"electrons_per_atom": 1.2, "centre_eV": -7.26, "lower_mark_eV": -9.7, "upper_mark_eV": -2.9}, "Ga 4p": {"electrons_per_atom": 2.6, "centre_eV": -3.53, "lower_mark_eV": -7.3, "upper_mark_eV": -0.9}, "Al 3p": {"electrons_per_atom": 2.5, "centre_eV": -3.52, "lower_mark_eV": -7.1, "upper_mark_eV": -0.9}}, "states_at_the_fermi_level_per_eV_per_atom": 0.25, "mean_states_per_eV_per_atom_in_ranges_from_the_fermi_level": {"−1.5 to 0 eV": 0.64, "−0.3 to 0 eV": 0.36, "0 to 0.3 eV": 0.32, "0 to 1.5 eV": 0.98}, "shares_at_the_fermi_level_percent": {"Ti 3d": 55, "Pt 5d": 18, "Ni 3d": 8, "Al 3p": 5, "Ga 4p": 3, "Ga 4s": 1, "the rest": 10}, "states_at_the_fermi_level_per_eV_per_atom_of_its_element": {"Ti 3d": 0.42, "Ni 3d": 0.18, "Pt 5d": 0.2, "Ga 4s": 0.021, "Ga 4p": 0.067, "Al 3p": 0.062}}, "ground_state": {"method": "r²SCAN", "program": "our DFT code", "energy_above_hull_meV_per_atom": 13, "magnetic_order": "ferrimagnetic", "kind_of_order_is_decided_in_this_method": false}, "notes_on_the_results": {"notes": ["Within 1.5 eV of the Fermi level the density of states, per eV and atom and averaged over about 0.1 eV, is highest (1.53) at +1.10 eV. Within 1.5 eV of the Fermi level it is lowest (0.25) at the Fermi level.", "The remaining notes are on the crystal's structure and ground state.", "The magnetic order is undecided, since the lowest states are too close to rank with confidence. DFT often gives a metal weak moments that the real one lacks, so this one's may not be real."]}, "run_times": {"this_property": ["Our DFT code, r²SCAN single point with density of states (9 atoms, 432 k-points, 2,541-point k-mesh for the density of states, spin-polarised): 2.4 min on 16 vCPUs (AMD EPYC)."]}}